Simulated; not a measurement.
{"formula": "C14H12O2Se", "space_group": "C2/c", "property": "spin–orbit splittings at the band edges", "method": {"name": "r²SCAN with spin–orbit coupling", "program": "dft", "known_error": "In our tests on 11 semiconductors with no atom heavier than tellurium, r²SCAN's split-off energies were typically 5% under the measured ones (in Carrier and Wei, arXiv:cond-mat/0403409), while its gaps are usually too narrow, and its spin splittings have had only one test against measurement (Sakano et al., arXiv:1205.3005)."}, "notes": ["The bands, and so the gap, were made self-consistent with spin–orbit coupling, with no atom moved.", "The crystal has an inversion, which with time reversal keeps every level twofold, so no band's spins are split.", "Coordinates of k are in the reciprocal axes of the conventional cell.", "The remaining notes are on the crystal's structure and ground state.", "In a crystal of molecules, the gap in r²SCAN+rVV10 was typically 35 to 45% narrower than by G₀W₀ in our tests."], "values": {"r²SCAN_gap_without_the_coupling_eV": 4.06, "r²SCAN_gap_with_the_coupling_eV": 4.06, "valence_top_at": "zone-boundary point k = (0.5, 0.5, 0)", "conduction_bottom_at": "zone-boundary point k = (0.5, 0.5, −0.5)", "valence_spin_splitting_meV": 0, "valence_spin_splitting_coefficient_α_eV_Å": 0, "conduction_spin_splitting_meV": 0, "conduction_spin_splitting_coefficient_α_eV_Å": 0}, "structure": {"cell": {"a": 10.835, "b": 11.367, "c": 9.137, "beta": 93.56}, "sites": [["C", "8f", 0.0144, 0.2078, 0.0287], ["C", "8f", 0.1023, 0.165, 0.5504], ["C", "8f", 0.1262, 0.2083, 0.691], ["C", "8f", 0.1867, 0.0876, 0.494], ["C", "8f", 0.1853, 0.3986, 0.2806], ["C", "8f", 0.2072, 0.444, 0.4215], ["C", "8f", 0.2308, 0.1785, 0.7777], ["H", "8f", 0.0043, 0.2333, 0.3591], ["H", "8f", 0.0832, 0.1361, 0.0367], ["H", "8f", 0.1027, 0.4227, 0.214], ["H", "8f", 0.1415, 0.5045, 0.4655], ["H", "8f", 0.1703, 0.053, 0.3837], ["H", "8f", 0.2472, 0.2137, 0.8871], ["O", "8f", 0.0587, 0.3063, 0.9556], ["Se", "4e", 0, 0.6839, 0.25]], "relaxed_in": "r²SCAN+rVV10", "starting_structure": "a measured one from the Crystallography Open Database"}, "ground_state": {"method": "r²SCAN+rVV10", "program": "dft", "energy_above_hull_meV_per_atom": 254, "magnetic_order": "none"}, "notes_on_the_results": {"notes": ["Without the coupling, neither edge is a threefold level that lies clear of the other bands, so no split-off energy is given."]}, "run_times": {"this_property": ["r²SCAN single point, 2 runs (58 atoms): 4 s (24 k-points) and 12 s (72 k-points) on 16 vCPUs (AMD EPYC).", "r²SCAN single point with band energies, 3 runs (58 atoms, 24 k-points): from 9 s (bands at 30 k-points) to 11 s (bands at 15 k-points) on 16 vCPUs (AMD EPYC), summing to 30 s.", "r²SCAN+SOC single point with band energies (58 atoms, 24 k-points, with a search for the band edges over many further k-points): 15 s on 16 vCPUs (AMD EPYC).", "Together these used 16 vCPU-minutes."]}}